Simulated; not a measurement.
{"formula": "MnZn2Al", "space_group": "P4/mmm", "property": "magnetocrystalline anisotropy and orbital moments", "method": {"name": "r²SCAN with spin–orbit coupling, in the projected form, by second variation, summed by tetrahedra", "program": "dft", "known_error": "On 20 ferromagnetic metals in our tests, given their measured structures and orders, it had the measured easy direction for 16 and the anisotropy constant within a factor of two for 10, but another order can reverse its sign. r²SCAN has no unique form for spins that can tilt. On 60 random magnets with small cells, in the DFT code but with smearing, older PAW data and coarser k-meshes, the spin–orbit part in its multicollinear form, which we trust less, differed from the projected form's by a median of 21%, and had the other sign for 6. In the projected form, second variation came within 10% of self-consistent runs for 56 of the 58 of those that had both."}, "notes": ["The anisotropy field is 2K/M, the magnetic hardness is √(K/μ₀M²), and the bound on the energy product is for a coercivity as large as that field.", "The anisotropy is for 0 K, and includes the dipolar energy. We haven't tested the orbital moments against measurements.", "The remaining notes are on the crystal's structure and ground state.", "r²SCAN can give a metal moments that are too large, or that the real one lacks, and can choose the wrong order."], "structure": {"cell": {"a": 3.775, "c": 3.885}, "sites": [["Mn", "1a", 0, 0, 0], ["Zn", "2e", 0, 0.5, 0.5], ["Al", "1c", 0.5, 0.5, 0]], "relaxed_in": "r²SCAN", "starting_structure": "a calculated one from the Alexandria database"}, "values": {"anisotropy_constant_MJ_per_m3": 0.16, "anisotropy_energy_meV_per_magnetic_atom": 0.057, "easy_axis": "c", "direction_is_clear_of_the_k_point_error": true, "anisotropy_field_T": 0.66, "magnetic_hardness_parameter": 0.72, "bound_on_the_energy_product_kJ_per_m3": 79, "spin_magnetisation_T": 0.63, "orbital_moments_μB": {"spins along c": {"Mn": 0.015, "Al": -0.003}, "spins along a": {"Mn": 0.015, "Al": -0.001}}}, "ground_state": {"method": "r²SCAN", "program": "dft", "energy_above_hull_meV_per_atom": 0, "magnetic_order": "ferromagnetic"}, "notes_on_the_results": {"notes": ["Spin–orbit coupling is added to the collinear state by second variation. In r²SCAN the spin moments within atomic spheres are Mn 3.30, Zn −0.07, Al −0.11 μB.", "The easy axis is c. Spins at right angles to it, along a, cost 0.057 meV per magnetic atom more, so K = 0.165 MJ/m³, to within about 0.008 from the k-points and how they are summed.", "In meV per magnetic atom, the energy along a less that along c is made of +0.059 from spin–orbit coupling in second variation with smearing, −0.001 from removing the smearing and +0.000 from the dipolar fields between the atoms (without a sample's shape). Half the change in each element's spin–orbit energy is Mn +0.059, Zn −0.002, Al +0.001. That splits what two elements cause together equally between them, and would add up to the first part if second order were exact.", "Orbital moments are means over a site's atoms, projected on orthogonalised (Löwdin) atomic orbitals, in second variation, and positive where parallel to the atom's spin.", "The dipolar part is summed over the spin density of the run without spin–orbit coupling. It leaves out each atom's field on itself, taking an atom to be all the points that lie nearest to it.", "In its projected form, r²SCAN sees the spin density only along the direction that is being tested, so a tilt of the spins away from that direction has no exchange field.", "The finest k-mesh has 5,488 points. The directions' energies are summed on it by tetrahedra, which have no smearing but converge more slowly with the k-mesh. The density, the spin and orbital moments and the elements' shares have a Gaussian smearing of 0.1 eV. The PAW data and the cutoff, of 528 eV, are the defaults of the DFT code."]}, "run_times": {"this_property": ["r²SCAN single point (4 atoms, 686 k-points, spin-polarised): 10 s on 4 vCPUs (Intel Xeon).", "NumPy and SciPy, dipolar sum over the spin density: 2 s on 4 vCPUs (Intel Xeon).", "r²SCAN single point with force-theorem magnetic anisotropy, continued from the converged state (4 atoms, 686 k-points, 5,488-point k-mesh for the non-self-consistent bands, spin-polarised): 62 s on 4 vCPUs (Intel Xeon).", "Together these used 4.9 vCPU-minutes."]}}